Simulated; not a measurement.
{"material": "monolayer HfS₂ on W(110)", "family": "contacts to monolayer semiconductors", "design": {"channel": "HfS2", "contact": "W", "face": null}, "system": "monolayer HfS₂ on W(110)", "channel": "HfS₂", "contact": "W", "contact_structure": "bcc", "contact_face": "(110)", "method": "One unstrained sheet on a slab of the contact, relaxed in r²SCAN+rVV10 by our DFT code, with 0.1 eV of Gaussian smearing, from a structure that the learned potential PET-MAD had chosen and relaxed. The free sheet's HSE06 band edges, with spin–orbit shifts from r²SCAN in VASP, are placed by the electrostatic potential at the sheet's innermost atoms. The values are the cells' weighted mean.", "check_against_measurements": {"summary": "Against published spectra of 18 monolayers on clean conductors (such as those of Bruix et al.), hole barriers were 0.20 eV off (root mean square, and 0.64 at worst), and the change from one channel to another 0.13 eV off, while three monolayer transistors' electron barriers (Xing et al. and Liu et al.) were 0.16 to 0.63 eV under the calculated ones. The change from one contact to another is much less sure: in those spectra it was 0.23 eV off, no better than predicting no change (0.20), and in devices, mostly of thicker flakes that were calculated as one sheet, it was 0.34 eV off against 0.42, a gain that rests on one laboratory's series, with only 5 of 14 large calculated changes measured at half their size or more. One more measured contact gave no result, as its relaxation didn't settle. A later comparison, with one spectrum each of MoSSe, WSSe, PtTe₂, phosphorene, arsenene and PbI₂ (such as that of Sakano et al.), was worse: their hole barriers were 0.38 eV off (0.73 for phosphorene), and a change of channel 0.41 eV, against 0.73 for predicting none. Beyond those, only the dichalcogenides of Mo and W, PtSe₂, InSe and GaSe were compared. The other properties, the metallic compounds and most of the other contacts weren't.", "properties": {"electron barrier": {"bar": "missed, with an error of 0.23 eV in a change of contact in spectra, against 0.20 for predicting no change, though it met the bar in devices and, over all the spectra, for a change of channel", "least_change_taken_as_resolved": "0.45 eV"}, "hole barrier": {"bar": "missed, with an error of 0.23 eV in a change of contact in spectra, against 0.20 for predicting no change, though it met the bar in devices and, over all the spectra, for a change of channel", "least_change_taken_as_resolved": "0.45 eV"}}, "failed": {"a barrier's change between two contacts, against spectra": "an error in a change of 0.23 eV, against a bar of 0.40 and 0.20 for predicting no change, though it beat that against devices"}}, "limits": "This is an ideal, clean and static contact to an undoped sheet, unlike a metal that is evaporated straight onto one. The free sheet's edges are moved rigidly, which leaves out the contact's screening of the gap and the mixing of their states. Barriers read from transistors can be far lower. Only pure Fe, Co and Ni have spin, and no charge density wave is looked for, though a contact's free top layer can relax into one. The sheet can shift one thin slab's work function by up to about 0.3 eV.", "caution": "Some of these results are doubtful; see the notes after them.", "definitions": "The electron barrier is the sheet's conduction edge less the Fermi level, and the hole barrier the Fermi level less its valence edge. The spacing is between the two facing planes of atoms. The work of separation parts the two without letting either relax.", "free_sheet": {"structure": "1T", "lattice_A": [3.633, 3.633], "ionisation_energy_eV": 6.946, "electron_affinity_eV": 4.893}, "values": {"electron_barrier_eV": 0.487, "hole_barrier_eV": 1.566, "work_function_of_slab_underside_eV": 4.936, "vacuum_level_change_on_adding_sheet_eV": -0.11, "rigid_work_of_separation_J_per_m2": 2.384, "spacing_between_outer_planes_A": 2.05}, "cells": [{"contact_thickness": "4 planes", "contact_strains": [0.0159, -0.0047], "area_A2": 57.16, "weight": 0.5, "values": {"electron_barrier_eV": 0.48, "hole_barrier_eV": 1.573, "work_function_of_slab_underside_eV": 4.954, "vacuum_level_change_on_adding_sheet_eV": -0.131, "rigid_work_of_separation_J_per_m2": 2.395, "spacing_between_outer_planes_A": 2.05}, "largest_force_eV_per_A": 0.019, "structure_from_learned_potential": {"cell_A": [[0.0, 6.293, 0.0], [-9.083, -3.146, 0.0], [0.0, 0.0, 25.893]], "symbols": ["Hf", "S", "S", "Hf", "S", "S", "Hf", "S", "S", "Hf", "S", "S", "Hf", "S", "S", "W", "W", "W", "W", "W", "W", "W", "W", "W", "W", "W", "W", "W", "W", "W", "W", "W", "W", "W", "W", "W", "W", "W", "W", "W", "W", "W", "W", "W", "W", "W", "W"], "positions_A": [[-10.838, 2.142, 17.436], [-11.077, 4.315, 18.548], [-9.082, 3.194, 15.972], [-7.325, 2.142, 17.436], [-7.077, 4.321, 18.537], [-6.061, 3.17, 15.435], [-9.083, 5.246, 17.488], [-9.081, 7.376, 18.893], [-7.581, 6.382, 15.647], [-3.775, 2.311, 16.301], [-3.853, 4.178, 18.021], [-1.506, 3.229, 15.648], [-5.316, 5.451, 16.307], [-5.226, 7.325, 18.022], [-3.03, 6.319, 15.441], [-6.791, -1.58, 13.595], [-4.572, 0.001, 13.556], [-6.796, 1.524, 13.63], [-0.002, 0.007, 13.535], [-2.293, 1.565, 13.595], [-4.513, 3.147, 13.559], [-0.001, 3.132, 13.602], [-2.288, 4.673, 13.631], [-6.812, 3.146, 11.383], [-4.542, -1.573, 11.383], [-6.812, 0.0, 11.383], [0.0, 4.72, 11.383], [-2.271, 0.0, 11.383], [-4.542, 1.573, 11.383], [0.0, 1.573, 11.383], [-2.271, 3.146, 11.383], [-6.812, 1.573, 9.148], [-4.542, 3.146, 9.148], [-6.812, -1.573, 9.148], [0.0, 3.146, 9.148], [-2.271, 4.72, 9.148], [-4.542, 0.0, 9.148], [0.0, 0.0, 9.148], [-2.271, 1.573, 9.148], [-6.812, 0.0, 7.0], [-4.542, 1.573, 7.0], [-6.812, 3.146, 7.0], [0.0, 1.573, 7.0], [-2.271, 3.146, 7.0], [-4.542, -1.573, 7.0], [0.0, 4.72, 7.0], [-2.271, 0.0, 7.0]]}, "structure_after_dft": {"cell_A": [[0.0, 6.293, 0.0], [-9.083, -3.146, 0.0], [0.0, 0.0, 25.893]], "symbols": ["Hf", "S", "S", "Hf", "S", "S", "Hf", "S", "S", "Hf", "S", "S", "Hf", "S", "S", "W", "W", "W", "W", "W", "W", "W", "W", "W", "W", "W", "W", "W", "W", "W", "W", "W", "W", "W", "W", "W", "W", "W", "W", "W", "W", "W", "W", "W", "W", "W", "W"], "positions_A": [[-10.862, 2.112, 17.37], [-11.114, 4.279, 18.509], [-9.086, 3.209, 15.96], [-7.309, 2.112, 17.37], [-7.061, 4.275, 18.518], [-6.019, 3.133, 15.432], [-9.083, 5.232, 17.551], [-9.088, 7.394, 18.857], [-7.604, 6.304, 15.662], [-3.77, 2.252, 16.318], [-3.836, 4.12, 18.021], [-1.482, 3.16, 15.658], [-5.313, 5.395, 16.316], [-5.253, 7.266, 18.017], [-3.07, 6.277, 15.432], [-6.796, -1.557, 13.593], [-4.595, -0.008, 13.539], [-6.807, 1.545, 13.62], [-0.001, 0.013, 13.518], [-2.289, 1.594, 13.596], [-4.488, 3.14, 13.541], [0.002, 3.147, 13.601], [-2.274, 4.694, 13.619], [-6.812, 3.146, 11.389], [-4.542, -1.573, 11.389], [-6.812, 0.0, 11.389], [0.0, 4.72, 11.389], [-2.271, 0.0, 11.389], [-4.542, 1.573, 11.389], [0.0, 1.573, 11.389], [-2.271, 3.146, 11.389], [-6.812, 1.573, 9.155], [-4.542, 3.146, 9.155], [-6.812, -1.573, 9.155], [0.0, 3.146, 9.155], [-2.271, 4.72, 9.155], [-4.542, 0.0, 9.155], [0.0, 0.0, 9.155], [-2.271, 1.573, 9.155], [-6.812, 0.0, 7.012], [-4.542, 1.573, 7.012], [-6.812, 3.146, 7.012], [0.0, 1.573, 7.012], [-2.271, 3.146, 7.012], [-4.542, -1.573, 7.012], [0.0, 4.72, 7.012], [-2.271, 0.0, 7.012]]}}, {"contact_thickness": "5 planes", "contact_strains": [0.0159, -0.0047], "area_A2": 57.16, "weight": 0.5, "values": {"electron_barrier_eV": 0.494, "hole_barrier_eV": 1.559, "work_function_of_slab_underside_eV": 4.918, "vacuum_level_change_on_adding_sheet_eV": -0.089, "rigid_work_of_separation_J_per_m2": 2.373, "spacing_between_outer_planes_A": 2.05}, "largest_force_eV_per_A": 0.009, "structure_from_learned_potential": {"cell_A": [[0.0, 6.293, 0.0], [-9.083, -3.146, 0.0], [0.0, 0.0, 28.13]], "symbols": ["Hf", "S", "S", "Hf", "S", "S", "Hf", "S", "S", "Hf", "S", "S", "Hf", "S", "S", "W", "W", "W", "W", "W", "W", "W", "W", "W", "W", "W", "W", "W", "W", "W", "W", "W", "W", "W", "W", "W", "W", "W", "W", "W", "W", "W", "W", "W", "W", "W", "W", "W", "W", "W", "W", "W", "W", "W", "W"], "positions_A": [[-9.597, 3.719, 19.677], [-9.354, 5.893, 20.784], [-8.332, 4.744, 17.674], [-6.045, 3.884, 18.541], [-6.126, 5.752, 20.259], [-3.776, 4.804, 17.887], [-7.583, 7.025, 18.54], [-7.498, 8.896, 20.259], [-5.299, 7.893, 17.676], [-2.272, 3.673, 19.727], [-2.271, 5.804, 21.13], [-0.768, 4.806, 17.885], [-4.027, 6.859, 19.67], [-4.272, 9.035, 20.778], [-2.268, 7.914, 18.21], [-6.783, -1.571, 15.796], [-4.559, -0.046, 15.866], [-6.842, 1.576, 15.793], [0.017, -0.049, 15.865], [-2.272, 1.581, 15.771], [-4.564, 3.139, 15.83], [0.021, 3.14, 15.83], [-2.271, 4.706, 15.838], [-6.812, 3.146, 13.622], [-4.542, -1.573, 13.622], [-6.812, 0.0, 13.622], [0.0, 4.72, 13.622], [-2.271, 0.0, 13.622], [-4.542, 1.573, 13.622], [0.0, 1.573, 13.622], [-2.271, 3.146, 13.622], [-6.812, 1.573, 11.381], [-4.542, 3.146, 11.381], [-6.812, -1.573, 11.381], [0.0, 3.146, 11.381], [-2.271, 4.72, 11.381], [-4.542, 0.0, 11.381], [0.0, 0.0, 11.381], [-2.271, 1.573, 11.381], [-6.812, 0.0, 9.147], [-4.542, 1.573, 9.147], [-6.812, 3.146, 9.147], [0.0, 1.573, 9.147], [-2.271, 3.146, 9.147], [-4.542, -1.573, 9.147], [0.0, 4.72, 9.147], [-2.271, 0.0, 9.147], [-6.812, -1.573, 7.0], [-4.542, 0.0, 7.0], [-6.812, 1.573, 7.0], [0.0, 0.0, 7.0], [-2.271, 1.573, 7.0], [-4.542, 3.146, 7.0], [0.0, 3.146, 7.0], [-2.271, 4.72, 7.0]]}, "structure_after_dft": {"cell_A": [[0.0, 6.293, 0.0], [-9.083, -3.146, 0.0], [0.0, 0.0, 28.13]], "symbols": ["Hf", "S", "S", "Hf", "S", "S", "Hf", "S", "S", "Hf", "S", "S", "Hf", "S", "S", "W", "W", "W", "W", "W", "W", "W", "W", "W", "W", "W", "W", "W", "W", "W", "W", "W", "W", "W", "W", "W", "W", "W", "W", "W", "W", "W", "W", "W", "W", "W", "W", "W", "W", "W", "W", "W", "W", "W", "W"], "positions_A": [[-9.58, 3.693, 19.604], [-9.333, 5.858, 20.745], [-8.294, 4.718, 17.659], [-6.048, 3.836, 18.535], [-6.106, 5.704, 20.238], [-3.752, 4.745, 17.888], [-7.574, 6.982, 18.531], [-7.52, 8.847, 20.237], [-5.33, 7.865, 17.655], [-2.27, 3.667, 19.776], [-2.271, 5.828, 21.09], [-0.79, 4.742, 17.89], [-4.044, 6.839, 19.603], [-4.297, 9.008, 20.738], [-2.272, 7.935, 18.189], [-6.757, -1.578, 15.767], [-4.551, -0.036, 15.858], [-6.868, 1.569, 15.765], [0.009, -0.036, 15.856], [-2.272, 1.582, 15.742], [-4.554, 3.155, 15.815], [0.01, 3.153, 15.814], [-2.269, 4.72, 15.83], [-6.812, 3.146, 13.619], [-4.542, -1.573, 13.619], [-6.812, 0.0, 13.619], [0.0, 4.72, 13.619], [-2.271, 0.0, 13.619], [-4.542, 1.573, 13.619], [0.0, 1.573, 13.619], [-2.271, 3.146, 13.619], [-6.812, 1.573, 11.397], [-4.542, 3.146, 11.397], [-6.812, -1.573, 11.397], [0.0, 3.146, 11.397], [-2.271, 4.72, 11.397], [-4.542, 0.0, 11.397], [0.0, 0.0, 11.397], [-2.271, 1.573, 11.397], [-6.812, 0.0, 9.164], [-4.542, 1.573, 9.164], [-6.812, 3.146, 9.164], [0.0, 1.573, 9.164], [-2.271, 3.146, 9.164], [-4.542, -1.573, 9.164], [0.0, 4.72, 9.164], [-2.271, 0.0, 9.164], [-6.812, -1.573, 7.022], [-4.542, 0.0, 7.022], [-6.812, 1.573, 7.022], [0.0, 0.0, 7.022], [-2.271, 1.573, 7.022], [-4.542, 3.146, 7.022], [0.0, 3.146, 7.022], [-2.271, 4.72, 7.022]]}}], "notes_on_the_results": {"notes": ["in the first cell, the atoms of the sheet's lowest plane lie from 1.85 to 2.38 Å over the contact's top plane, and the barriers are means over places that differ by up to 0.36 eV", "in the second cell, the atoms of the sheet's lowest plane lie from 1.85 to 2.38 Å over the contact's top plane, and the barriers are means over places that differ by up to 0.37 eV", "a bond in the sheet has changed by over 10%, so the barriers only say where the free sheet's edges would lie"]}, "run_times": ["starting structure from the learned potential PET-MAD, 2 runs (47 to 55 atoms): 56 to 63 s each on 16 vCPUs (AMD EPYC).", "r²SCAN+rVV10 relaxation in our DFT code, 2 runs (47 to 55 atoms): 227 to 241 s each on 16 vCPUs (AMD EPYC).", "r²SCAN+rVV10 single point in our DFT code, 2 runs (47 to 55 atoms): 82 to 543 s each on 16 vCPUs (AMD EPYC, Intel Xeon).", "r²SCAN+rVV10 single points on the whole and its two parts in our DFT code, 2 runs (47 to 55 atoms): 116 to 123 s each on 16 vCPUs (AMD EPYC)."]}